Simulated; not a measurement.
{"formula": "SrNiTiS3", "space_group": "P2_1/m", "property": "Bader charges", "method": {"name": "r²SCAN, with Bader's analysis of the density", "program": "our DFT code", "known_error": "In our tests on over 100 crystals, our DFT code's and VASP's mean charges of an element differed by 0.01 e in the median, and by about 0.3 e at most, in perchlorates, where our DFT code's match a calculation with all the electrons."}, "notes": ["Sites are numbered by element in the order of the structure's list, and are given only where an element's atoms differ by 0.05 e or more.", "A Bader charge is not an oxidation state: in a salt it's usually smaller, and in an alloy it also counts how the atoms share the space.", "Our own script averages the atoms' charges, and gives any maximum of the density on a bond between two like atoms of a non-metal or metalloid to those atoms.", "The remaining notes are on the crystal's structure and ground state.", "r²SCAN's large moments can open a gap in a chalcogenide or pnictide of Fe, Co or Ni that is really a metal, as FeSe is, though a real gap may also be over twice as wide.", "r²SCAN can choose the wrong magnetic order, or give one to a crystal that really has none."], "caution": "The crystal's structure or ground state is in some doubt; see the notes after the results.", "values": {"mean_charges_e": {"Sr": 1.51, "Ni": 0.29, "Ti": 1.74, "S": -1.18}, "charges_of_unlike_sites_e": {"S1": -1.22, "S2": -1.26, "S3": -1.07}, "mean_basin_volumes_Å3": {"Sr": 18.1, "Ni": 11.7, "Ti": 9.4, "S": 24.8}}, "structure": {"cell": {"a": 7.673, "b": 3.665, "c": 8.507, "beta": 108.41}, "sites": [["Sr", "2e", 0.2194, 0.25, 0.2523], ["Ni", "2e", 0.0941, 0.25, 0.6012], ["Ti", "2e", 0.6943, 0.25, 0.1725], ["S", "2e", 0.1047, 0.25, 0.8645], ["S", "2e", 0.5429, 0.25, 0.8551], ["S", "2e", 0.7714, 0.25, 0.4632]], "relaxed_in": "r²SCAN", "starting_structure": "a calculated one from the Alexandria database"}, "ground_state": {"method": "r²SCAN", "program": "our DFT code", "energy_above_hull_meV_per_atom": 22, "magnetic_order": "antiferromagnetic"}, "notes_on_the_results": {"notes": ["The remaining notes are on the crystal's structure and ground state.", "DFT often gives a metal weak moments that the real one lacks, so this one's may not be real."]}, "run_times": {"this_property": ["Our DFT code, r²SCAN single point with Bader charges (24 atoms, 210 k-points, spin-polarised): 87 s on 16 vCPUs (AMD EPYC)."]}}